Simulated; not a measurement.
{"formula": "K2CuCl2F2", "space_group": "Cmce", "property": "band gap", "method": {"name": "HSE06, without phonons or spin–orbit coupling", "program": "dft", "known_error": "In our tests on 44 magnetic insulators of 3d metals, HSE06 missed the measured gap, mostly an edge of absorption, by 0.7 eV on average, and was usually too wide."}, "notes": ["The least direct gap is taken within one spin.", "HSE06's band edges were sought on its k-mesh, at points where the ground state's bands lie at or near their edges, and where its own levels pointed to a narrower gap. So a place that symmetry doesn't fix is usually taken from those bands, and is only rough.", "Excitations within a partly filled d shell can absorb light far below this gap.", "Coordinates of k are in the reciprocal axes of the conventional cell.", "The remaining notes are on the crystal's structure and ground state.", "r²SCAN can choose the wrong magnetic order, or give one to a crystal that really has none."], "caution": "The crystal's structure or ground state is in some doubt; see the notes after the results.", "values": {"band_gap_eV": 3.89, "gap_type": "between opposite spins", "valence_top_at": "Γ", "conduction_bottom_at": "near k = (1, 0.33, 0)", "least_direct_gap_eV": 4.22, "least_direct_gap_at": "zone-boundary point k = (1, 0, 0)", "sizes_of_the_largest_moments_within_atomic_spheres_μB": {"Cu": 0.75}}, "structure": {"cell": {"a": 14.682, "b": 6.188, "c": 6.188}, "sites": [["K", "8d", 0.3782, 0, 0], ["Cu", "4a", 0, 0, 0], ["Cl", "8d", 0.1578, 0, 0], ["F", "8f", 0, 0.2169, 0.2169]], "relaxed_in": "r²SCAN", "starting_structure": "a calculated one from the Materials Project"}, "ground_state": {"method": "r²SCAN", "program": "dft", "energy_above_hull_meV_per_atom": 0, "band_gap_eV": 1.68, "magnetic_order": "ferromagnetic", "kind_of_order_is_decided_in_this_method": false}, "notes_on_the_results": {"notes": ["The valence top is in the majority spin, and the conduction bottom in the other.", "The remaining notes are on the crystal's structure and ground state.", "The magnetic order is undecided, since the lowest states are too close to rank with confidence."]}, "run_times": {"this_property": ["HSE06 single point with band energies (14 atoms, 36 k-points, bands at 7 k-points, spin-polarised): 38 s on 16 vCPUs (AMD EPYC)."]}}